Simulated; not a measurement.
{"formula": "CuCrF5", "space_group": "C2/c", "property": "infrared spectrum", "method": {"name": "r²SCAN+U (U = 1 eV on Cr), from the harmonic vibrations at Γ and the Born charges, with those charges from Berry phases, and with the electronic permittivity in HSE06", "program": "dft", "known_error": "In our tests of r²SCAN on 200 measured infrared and Raman lines of 41 crystals, half of the frequencies were within 1.6% and nine in ten within 7%, soft ones worst, but no intensity was compared with a measurement; none of those tests was on a magnet."}, "notes": ["In our tests HSE06's electronic permittivity was 5% below the measured one in MnO, and 7 to 25% below PBEsol+U's in four oxides.", "By symmetry, the optical modes are 8Ag + 10Bg, seen in Raman spectra alone; and 10Au + 11Bu, seen in infrared spectra alone.", "Only a few kinds of bond are examined in naming a mode's motion, so it may also stretch others.", "The lines are at their harmonic, transverse frequencies. Stability away from Γ wasn't calculated. Intensities are areas, averaged over directions and for a mole of the formula as it's written. A relative one has the largest as 100, and is null where symmetry forbids the line. Brackets give the direction of the field that is absorbed. Only the main shares of the kinetic energy are given.", "The remaining notes are on the crystal's structure and ground state.", "r²SCAN+U can choose the wrong magnetic order, or give one to a crystal that really has none."], "caution": "Some of these results are doubtful; see the notes after them.", "values": {"infrared_active_lines": 21, "strongest_line_cm-1": 590, "its_intensity_km_per_mol": 862, "total_intensity_km_per_mol": 2405, "highest_polar_longitudinal_frequency_cm-1": 754, "lines": [{"frequency_cm-1": 16, "symmetry": "Bg", "relative_intensity": null, "raman_active": true, "kinetic_energy": "F 97%"}, {"frequency_cm-1": 81, "symmetry": "Bg", "relative_intensity": null, "raman_active": true, "kinetic_energy": "F 93%"}, {"frequency_cm-1": 89, "symmetry": "Bu (⊥ b)", "relative_intensity": 4, "raman_active": false, "kinetic_energy": "F 62%, Cr 19%, Cu 18%"}, {"frequency_cm-1": 92, "symmetry": "Ag", "relative_intensity": null, "raman_active": true, "kinetic_energy": "F 79%, Cu 21%"}, {"frequency_cm-1": 101, "symmetry": "Bg", "relative_intensity": null, "raman_active": true, "kinetic_energy": "F 68%, Cu 32%"}, {"frequency_cm-1": 135, "symmetry": "Au (∥ b)", "relative_intensity": 2, "raman_active": false, "kinetic_energy": "F 90%"}, {"frequency_cm-1": 136, "symmetry": "Bu (⊥ b)", "relative_intensity": 6, "raman_active": false, "kinetic_energy": "Cu 43%, F 42%, Cr 15%"}, {"frequency_cm-1": 138, "symmetry": "Ag", "relative_intensity": null, "raman_active": true, "kinetic_energy": "Cu 52%, F 48%"}, {"frequency_cm-1": 148, "symmetry": "Ag", "relative_intensity": null, "raman_active": true, "kinetic_energy": "F 99%"}, {"frequency_cm-1": 156, "symmetry": "Au (∥ b)", "relative_intensity": 15, "raman_active": false, "kinetic_energy": "F 57%, Cu 40%"}, {"frequency_cm-1": 162, "symmetry": "Bu (⊥ b)", "relative_intensity": 0, "raman_active": false, "kinetic_energy": "F 89%"}, {"frequency_cm-1": 181, "symmetry": "Ag", "relative_intensity": null, "raman_active": true, "kinetic_energy": "F 79%, Cu 21%"}, {"frequency_cm-1": 187, "symmetry": "Au (∥ b)", "relative_intensity": 2, "raman_active": false, "kinetic_energy": "F 85%"}, {"frequency_cm-1": 208, "symmetry": "Bg", "relative_intensity": null, "raman_active": true, "kinetic_energy": "Cu 51%, F 49%"}, {"frequency_cm-1": 212, "symmetry": "Bu (⊥ b)", "relative_intensity": 1, "raman_active": false, "kinetic_energy": "F 83%, Cr 16%"}, {"frequency_cm-1": 215, "symmetry": "Au (∥ b)", "relative_intensity": 0, "raman_active": false, "kinetic_energy": "F 81%, Cr 19%"}, {"frequency_cm-1": 237, "symmetry": "Bu (⊥ b)", "relative_intensity": 4, "raman_active": false, "kinetic_energy": "F 87%"}, {"frequency_cm-1": 243, "symmetry": "Ag", "relative_intensity": null, "raman_active": true, "kinetic_energy": "F 96%"}, {"frequency_cm-1": 244, "symmetry": "Bg", "relative_intensity": null, "raman_active": true, "kinetic_energy": "Cu 56%, F 44%"}, {"frequency_cm-1": 249, "symmetry": "Bu (⊥ b)", "relative_intensity": 10, "raman_active": false, "kinetic_energy": "F 68%, Cu 24%"}, {"frequency_cm-1": 254, "symmetry": "Bg", "relative_intensity": null, "raman_active": true, "kinetic_energy": "F 85%"}, {"frequency_cm-1": 255, "symmetry": "Au (∥ b)", "relative_intensity": 0, "raman_active": false, "kinetic_energy": "F 87%"}, {"frequency_cm-1": 275, "symmetry": "Bg", "relative_intensity": null, "raman_active": true, "kinetic_energy": "F 78%, Cu 22%"}, {"frequency_cm-1": 303, "symmetry": "Au (∥ b)", "relative_intensity": 0, "raman_active": false, "kinetic_energy": "Cr 48%, F 45%"}, {"frequency_cm-1": 309, "symmetry": "Bu (⊥ b)", "relative_intensity": 15, "raman_active": false, "kinetic_energy": "F 61%, Cr 37%"}, {"frequency_cm-1": 318, "symmetry": "Ag", "relative_intensity": null, "raman_active": true, "kinetic_energy": "F 100%"}, {"frequency_cm-1": 337, "symmetry": "Au (∥ b)", "relative_intensity": 0, "raman_active": false, "kinetic_energy": "Cr 57%, F 42%"}, {"frequency_cm-1": 390, "symmetry": "Bu (⊥ b)", "relative_intensity": 6, "raman_active": false, "kinetic_energy": "Cr 60%, Cu 33%"}, {"frequency_cm-1": 453, "symmetry": "Au (∥ b)", "relative_intensity": 1, "raman_active": false, "kinetic_energy": "Cr 69%, F 29%", "motion": "stretches Cr–F"}, {"frequency_cm-1": 498, "symmetry": "Bu (⊥ b)", "relative_intensity": 15, "raman_active": false, "kinetic_energy": "F 52%, Cr 47%", "motion": "stretches Cr–F"}, {"frequency_cm-1": 498, "symmetry": "Bg", "relative_intensity": null, "raman_active": true, "kinetic_energy": "F 100%", "motion": "stretches Cr–F"}, {"frequency_cm-1": 512, "symmetry": "Ag", "relative_intensity": null, "raman_active": true, "kinetic_energy": "F 100%", "motion": "stretches Cr–F and Cu–F"}, {"frequency_cm-1": 536, "symmetry": "Au (∥ b)", "relative_intensity": 56, "raman_active": false, "kinetic_energy": "F 56%, Cr 43%", "motion": "stretches Cr–F"}, {"frequency_cm-1": 550, "symmetry": "Bu (⊥ b)", "relative_intensity": 32, "raman_active": false, "kinetic_energy": "F 79%, Cr 21%", "motion": "stretches Cr–F"}, {"frequency_cm-1": 565, "symmetry": "Bg", "relative_intensity": null, "raman_active": true, "kinetic_energy": "F 94%", "motion": "stretches Cr–F"}, {"frequency_cm-1": 590, "symmetry": "Bu (⊥ b)", "relative_intensity": 100, "raman_active": false, "kinetic_energy": "F 79%", "motion": "stretches Cu–F and Cr–F"}, {"frequency_cm-1": 621, "symmetry": "Au (∥ b)", "relative_intensity": 7, "raman_active": false, "kinetic_energy": "F 81%, Cr 19%", "motion": "stretches Cr–F"}, {"frequency_cm-1": 627, "symmetry": "Ag", "relative_intensity": null, "raman_active": true, "kinetic_energy": "F 100%", "motion": "stretches Cr–F and Cu–F"}, {"frequency_cm-1": 655, "symmetry": "Bg", "relative_intensity": null, "raman_active": true, "kinetic_energy": "F 91%", "motion": "stretches Cu–F and Cr–F"}]}, "structure": {"cell": {"a": 8.289, "b": 6.191, "c": 7.346, "beta": 116.18}, "sites": [["Cu", "4e", 0, 0.4733, 0.25], ["Cr", "4a", 0, 0, 0], ["F", "4e", 0, 0.0939, 0.25], ["F", "8f", 0.0253, 0.2983, 0.9654], ["F", "8f", 0.253, 0.0445, 0.6377]], "relaxed_in": "r²SCAN+U (U = 1 eV on Cr)", "starting_structure": "a calculated one from the Open Quantum Materials Database"}, "ground_state": {"method": "r²SCAN+U", "program": "dft", "energy_above_hull_meV_per_atom": 58, "magnetic_order": "antiferromagnetic"}, "notes_on_the_results": {"notes": ["The Born charges, as means over directions and each element's atoms, are 2.42 for Cu, 3.40 for Cr and −1.17 for F. A line's dipole needn't follow from the mean Born charges, since their principal values run from −2.40 to −0.49 for F.", "The lowest vibration at Γ, at 16 cm⁻¹, is too near zero to tell whether the crystal would distort.", "The remaining notes are on the crystal's structure and ground state.", "The crystal has moments on Cu, which has no U, and in our tests on such compounds the gap in r²SCAN+U was typically a third of HSE06's."]}, "run_times": {"this_property": ["r²SCAN+U finite-difference Γ-point phonons with their ground state (28 atoms, 72 k-points, spin-polarised): 16 min on 16 vCPUs (Intel Xeon).", "r²SCAN+U single point with Berry-phase polarisation, 22 runs (28 atoms, 150 k-points, spin-polarised): 27 s to 4.9 min each on 16 vCPUs, summing to 60 min.", "HSE06 single point (28 atoms, 30 k-points, spin-polarised): 53 s on 16 vCPUs (AMD EPYC).", "HSE06 DFPT permittivity and Born charges with their ground state (28 atoms, 30 k-points, further k-points of its own for the field's response, spin-polarised): 15 min on 32 vCPUs (Intel Xeon).", "Together these used 28 vCPU-hours."]}}